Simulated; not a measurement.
{"formula": "SmNi2B2", "space_group": "C2/c", "property": "electric field gradients and quadrupole couplings", "method": {"name": "r²SCAN", "program": "our DFT code", "known_error": "In our tests on 74 crystals, 83 quadrupole couplings of various elements lay typically 10% from the measured ones, and within 25% four times in five, though small ones can be far off."}, "notes": ["The gradients are for atoms at rest. Vzz is the tensor's principal value of largest size. A coupling is the size of eQVzz/h, for the isotope's tabulated quadrupole moment Q (Stone, IAEA, INDC(NDS)-0833, 2021).", "The gradient at Ni is less sure than the known error says. In our repeats of gradients over 0.3 × 10²¹ V/m² that passed our other checks, our DFT code's and VASP's sizes differed by over a quarter at 17 of 48 sites of Ni and 12 of 44 of Ir, against 4% of all others.", "In our tests on five metals of lanthanides with 4f in the core, each relaxed in both codes, our DFT code's and VASP's gradients at atoms other than the lanthanide and Pt differed by up to a quarter, and small ones and their asymmetries by more.", "Any hyperfine field from the 4f moments of Sm is left out.", "The remaining notes are on the crystal's structure and ground state.", "Sm is calculated as trivalent, with its 4f electrons held in the core, so their moment and levels are left out. Its PAW file is pslibrary's, regenerated with an added f projector that was set by agreement with VASP."], "caution": "Some of these results are doubtful; see the notes after them.", "structure": {"cell": {"a": 8.46, "b": 5.407, "c": 6.787, "beta": 127.05}, "sites": [["Sm", "4e", 0, 0.1209, 0.25], ["Ni", "8f", 0.1231, 0.4057, 0.6996], ["B", "8f", 0.1724, 0.3257, 0.0282]], "relaxed_in": "r²SCAN", "starting_structure": "a calculated one from the Materials Project"}, "values": {"sites": {"Sm": {"Vzz_1e21_V_per_m2": null}, "Ni": {"Vzz_1e21_V_per_m2": -2.61, "asymmetry": 0.57, "isotope": "61Ni", "quadrupole_coupling_size_MHz": 10.2, "highest_NQR_line_MHz": 5.37}, "B": {"Vzz_1e21_V_per_m2": 0.82, "asymmetry": 0.56, "Vzz_axis": "at 83° to its shortest bond (to B)", "isotope": "11B", "quadrupole_coupling_size_MHz": 0.803, "highest_NQR_line_MHz": 0.422}}}, "ground_state": {"method": "r²SCAN", "program": "our DFT code", "energy_above_hull_meV_per_atom": 0, "magnetic_order_without_4f_moments": "none"}, "notes_on_the_results": {"notes": ["In 10²¹ V/m², Vzz comes out as +12.5 (asymmetry 0.03) at Sm. That isn't given as a value, since the 4f electrons are frozen as a round shell, which leaves out their own gradient.", "By Löwdin's projections, B's p orbital along the axis of Vzz holds 0.87 electrons, and the two across it 0.96 each on average. These counts move charge from anions to cations, so they compare only between sites with like neighbours, and to about 0.03 electron. In our tests an imbalance of under 0.2 electron followed the gradient poorly.", "At Ni, a coarser mesh of k-points may change the gradient by up to a quarter, or by 0.04 × 10²¹ V/m² where it is small."]}, "run_times": {"this_property": ["Our DFT code, r²SCAN single point with electric field gradients, 2 runs (10 atoms): 17 s (1,521 k-points) and 30 s (3,072 k-points) on 16 vCPUs (AMD EPYC).", "Our DFT code, r²SCAN single point (10 atoms, 700 k-points): 14 s on 16 vCPUs (AMD EPYC).", "Together these used 16 vCPU-minutes."]}}